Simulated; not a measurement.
{"formula": "K3Ag3As2", "space_group": "R-3m", "property": "refractive index and optical absorption", "method": {"name": "r²SCAN+rVV10 by independent particles, moved to HSE06's gap, without excitons, local fields, phonons or spin–orbit coupling", "program": "dft", "known_error": "In our tests on 54 crystals with direct gaps over 1.2 eV, it missed the refractive index measured below the gap by 3% on average, while Abbe numbers were about a quarter too high, and absorption near the edge was often only half the measured."}, "notes": ["The onsets share the error of HSE06's gap. In our tests on 80 compounds of Cu or Ag, HSE06 missed the measured gap by 0.35 eV on average, and was usually too narrow.", "Coordinates of k are in the reciprocal axes of the conventional cell.", "The remaining notes are on the crystal's structure and ground state.", "The gap in r²SCAN+rVV10 is typically 20 to 30% too narrow, by our tests."], "caution": "Some of these results are doubtful; see the notes after them.", "values": {"refractive_index_at_long_wavelengths": 2.82, "electronic_permittivity": 7.93, "refractive_index_at_589_nm": 3.53, "refractive_index_at_589_nm_by_polarisation": {"across c": 3.67, "along c": 3.26}, "birefringence_at_long_wavelengths": 0.098, "birefringence_at_589_nm": 0.411, "abbe_number": null, "onset_of_direct_absorption_at_1_per_μm_eV": 1.65, "onset_above_band_gap_eV": 0.01, "onset_of_direct_absorption_at_10_per_μm_eV": 2.26, "direct_absorption_at_589_nm_per_μm": 8.3, "efficiency_of_an_ideal_solar_cell_0.5_μm_thick_by_direct_absorption_percent": 29.3}, "structure": {"cell": {"a": 5.909, "c": 21.313}, "sites": [["K", "3a", 0, 0, 0], ["K", "6c", 0, 0, 0.4089], ["Ag", "9d", 0.5, 0, 0.5], ["As", "6c", 0, 0, 0.2557]], "relaxed_in": "r²SCAN+rVV10", "starting_structure": "a measured one from the Crystallography Open Database"}, "ground_state": {"method": "r²SCAN+rVV10", "program": "dft", "energy_above_hull_meV_per_atom": 0, "magnetic_order": "none"}, "notes_on_the_results": {"notes": ["Every transition is moved up by 0.35 eV, which makes the least direct gap 1.64 eV, as in HSE06. That is also its band gap.", "The transition across r²SCAN+rVV10's least direct gap, at the zone-boundary point k = (0, 0, 1.5), is allowed: its Kane energy 2|p|²/m is 3.88 eV, as a mean over polarisations (5.8 across c and 0.00 along c). That is summed over the 2 transitions within about 0.03 eV of the lowest.", "Some polarisation reaches 1 per μm at 1.64 eV, and at 2.50 eV all of them do, a spread of 0.86 eV. By axis, it is first reached at 1.64 eV across c and 2.50 eV along c.", "Up to 9 eV, the mean ε₂, smoothed, has peaks of 14 at 3.0 eV, 14 at 3.8 eV and 2.8 at 7.7 eV.", "Light of 589 nm lies above the direct gap, so the index there is the real part of a complex one, which we haven't tested and which can change fast with the wavelength. The mean index rises by 0.2600 from 656 to 486 nm, for an Abbe number of 9.7, which doesn't count, since the crystal absorbs at or near those wavelengths.", "Sunlight (AM1.5G) offers 24.4 mA/cm² above the band gap of 1.64 eV, of which a film 500 nm thick on a mirror, with no reflection at its front, absorbs 23.8. With only the radiative loss of a perfect absorber with that gap, a film's efficiency would be 29.3%.", "Spin–orbit coupling, which is left out, narrows the band gap by 0.07 eV, and may move the onsets by as much."]}, "run_times": {"this_property": ["HSE06 single point with band energies (8 atoms, 108 k-points, bands at 2 k-points): 39 s on 16 vCPUs (AMD EPYC).", "r²SCAN+rVV10 single point with independent-particle optics, 2 runs (8 atoms, 108 k-points): 20 s (1 k-point for the optics, 13 empty bands) and 5.6 min (40 empty bands) on 4 vCPUs (AMD EPYC).", "Together these used 34 vCPU-minutes."]}}